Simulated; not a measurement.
{"formula": "CdO", "space_group": "Fm-3m", "property": "the electronic and static permittivities, Born charges and optical vibrations at Γ", "method": {"name": "the dielectric response, starting from the crystal as relaxed in r²SCANh", "program": "our DFT code", "run_in": "r²SCANh", "by_quantity": ["birefringence: r²SCANh, of the electrons alone, at long wavelengths; in size", "refractive index: r²SCANh, of the electrons alone, at long wavelengths"], "in_general": "Perturbation theory gives the electronic permittivity and, except in most magnets, the Born charges. Where it can't take the ground state's functional, another stands in. Harmonic vibrations give the ions' part. Against measurements, r²SCAN's electronic permittivity was typically 5% off (HSE06's 2%), at worst 31% high or 66% low, and the top frequency 3%. Across 120 crystals, r²SCAN's static permittivity was typically 4% off below 20, and 21% above. Our DFT code gives the electrons' response and force constants. A repeat uses VASP. Our own scripts take slopes where runs give only forces or Berry phases, impose symmetry and sum rules, find the modes, and apply Gonze and Lee's formulas.", "caveats": ["Our DFT code calculated the response to a field and the vibrations at Γ by perturbation theory in r²SCANh, for the relaxed crystal. The field's k-mesh was a little too coarse. So the response is corrected by two thirds of the change that r²SCAN shows from that mesh to a converged one, since HSE06's electronic permittivity changed by about that share in our tests."]}, "structure": {"cell": {"a": 4.692}, "sites": [["Cd", "4a", 0, 0, 0], ["O", "4b", 0.5, 0.5, 0.5]], "relaxed_in": "r²SCANh", "starting_structure": "a measured one from the Crystallography Open Database"}, "values": {"electronic_permittivity": 5.3, "static_permittivity": 16.7, "refractive_index": 2.302, "birefringence": 0, "lowest_optical_vibration_at_Γ_in_cm⁻¹": 267, "highest_vibration_at_Γ_without_the_longitudinal_shift_in_cm⁻¹": 267, "highest_vibration_at_Γ_with_the_longitudinal_shift_in_cm⁻¹": 475}, "notes_on_the_results": {"notes": ["Our DFT code calculated the response to a field and the vibrations at Γ by perturbation theory in r²SCANh, for the relaxed crystal. The field's k-mesh was a little too coarse. So the response is corrected by two thirds of the change that r²SCAN shows from that mesh to a converged one, since HSE06's electronic permittivity changed by about that share in our tests. Uncorrected, its mean is 5.25.", "Electronic permittivity ε∞, with the ions held: 5.30. Well below the gap and above the vibrations, the mean gives a refractive index of 2.302.", "Born charges in e, as means over directions: Cd +2.45, O −2.45.", "Static permittivity, with the ions free and the cell held: 16.7. The ions' part comes from the vibration at 267 cm⁻¹, whose kinetic energy is 88% O and 12% Cd.", "Optical vibrations at Γ, without the longitudinal shift, in cm⁻¹: 267* (×3). Those marked * are infrared-active. With the field that a long polar wave brings, the highest frequency in any direction is 475 cm⁻¹."]}, "run_times": {"this_calculation": ["Our DFT code, r²SCANh DFPT Γ-point phonons with their ground state (2 atoms, 8×8×8 k-mesh): 16 s on 16 vCPUs (Intel Xeon).", "Our DFT code, r²SCANh single point (2 atoms, 6×6×6 k-mesh): 3 s on 16 vCPUs (Intel Xeon).", "Our DFT code, r²SCANh DFPT permittivity and Born charges with their ground state, 2 runs (2 atoms): 14 s (9×9×9 k-mesh) and 15 s (6×6×6 k-mesh) on 16 vCPUs (Intel Xeon).", "Our DFT code, r²SCAN DFPT permittivity and Born charges with their ground state, 2 runs (2 atoms): 15 s (9×9×9 k-mesh) and 23 s (8×8×8 k-mesh, 10×10×10 non-uniform k-mesh for the field's response in a reduced basis) on 4 vCPUs (Intel Xeon).", "Together these used 15 vCPU-minutes."]}}